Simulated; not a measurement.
{"formula": "La2MgAg3Ga4", "space_group": "P-4m2", "property": "optical response and colour of a metal", "method": {"name": "r²SCAN", "program": "dft", "known_error": "In our tests on 21 metals, its reflectance near 633 nm missed the measured one by 4 percentage points in the median, but by 19 to 28 in copper, TiN and AuAl₂, and in an earlier test by 38 in VN."}, "notes": ["The spectrum is that of independent particles, without local fields or spin–orbit coupling. The free electrons' damping isn't calculated, but taken as 0.1 eV. The transitions between bands are smeared by 0.1 eV, and their lifetimes, which would smooth peaks and dips, are left out.", "A reflectance is a flat surface's at normal incidence, and the colour is that of its mirror reflection in daylight. They and ε are means over polarisations. The film is free-standing and has that mean ε, and the sunlight is AM1.5G. The sphere is far smaller than the wavelength, and a value for a range is a mean over photon energy.", "r²SCAN puts the filled d bands of Ag too high, so any transitions from them begin too low, in a true metal by some tenths of an eV. r²SCAN misplaces the f levels of La, so the transitions from or to them are unreliable.", "The lowest plasmon is taken as the first energy at which ε₁ rises through zero with an ε₂ under 2, or under 5 if that zero is sharp. The strongest peak of energy loss can lie far higher. Over 8 eV ε₁ often grazes zero, so the plasmon can be many eV wide, and another zero could have counted. Its energy hasn't been tested against measurement."], "values": {"unscreened_plasma_energy_of_free_electrons_eV": 4.71, "least_unscreened_plasma_energy_over_polarisations_eV": 3.98, "polarisation_of_plasmon_and_onset": "across c", "lowest_plasmon_eV": 12.32, "interband_onset_eV": null, "reflectance_percent": {"450 nm": 49, "550 nm": 53, "633 nm": 58, "650 nm": 59}, "permittivity_at_633_nm": {"ε1": -5.9, "ε2": 15}, "interband_ε2": {"0.5 eV": 56, "0.75 eV": 41, "1 eV": 27, "1.25 eV": 23, "1.5 eV": 17, "2 eV": 14, "3 eV": 11, "5 eV": 6.9}, "plasmonic_quality_−ε1/ε2_at_633_nm": 0.4, "colour_CIELAB": {"L*": 78, "a*": 2, "b*": 5, "C*": 5}, "sunlight_absorbed_by_an_opaque_piece_percent": 38, "daylight_through_a_10_nm_film_percent": 32, "width_of_hyperbolic_range_eV": 0.0, "absorption_of_a_small_sphere_in_water_um2_per_um3": {"400 to 700 nm": 21, "700 to 1350 nm": 6.2}, "mean_interband_ε2_from_800_to_2500_nm": 31}, "structure": {"cell": {"a": 4.41, "c": 11.064}, "sites": [["La", "2g", 0, 0.5, 0.2564], ["Mg", "1a", 0, 0, 0], ["Ag", "1b", 0.5, 0.5, 0], ["Ag", "2g", 0, 0.5, 0.6276], ["Ga", "1c", 0.5, 0.5, 0.5], ["Ga", "1d", 0, 0, 0.5], ["Ga", "2g", 0, 0.5, 0.8575]], "relaxed_in": "r²SCAN", "starting_structure": "a calculated one from the Alexandria database"}, "ground_state": {"method": "r²SCAN", "program": "dft", "energy_above_hull_meV_per_atom": 104, "magnetic_order": "none"}, "notes_on_the_results": {"notes": ["The free electrons' plasma energy is 4.71 eV (5.0 across c and 4.0 along c). The plasmon is given for light polarised across c, where the crystal conducts best. With the transitions between bands, the lowest plasmon lies at 12.32 eV, where that polarisation's ε₁ rises through zero and ε₂, with the free electrons' part, is 0.67.", "For light polarised across c, the ε₂ of the transitions between bands is already over 1 at 0.3 eV, the lowest energy that is looked at, so no onset is given. A clear window, in which it stays under 1 just above the plasmon, is looked for only where the plasmon lies under 5 eV.", "At 633 nm, by axis, ε is −7.5 + 16i across c and −2.7 + 12i along c. Depending on the polarisation, it reflects 61% across c and 51% along c, a contrast of 10 points.", "The absorption of a small sphere of it in water has no strong, clear peak between 0.5 and 5 eV, but rises to 77 μm² per μm³ by 5 eV. The sphere's plasmon needs ε₁ near −3.5 and a small ε₂.", "From 2.37 eV to 2.78 eV, ε₁ is negative for one polarisation and positive for another. But to count as hyperbolic it has to be larger in size than ε₂ in both, and no such range is 0.05 eV wide. Within that stretch it comes nearest at 2.60 eV, where ε is −3.3 + 11i across c and 1.3 + 12i along c."]}, "run_times": {"this_property": ["r²SCAN single point with independent-particle optics (10 atoms, 294 k-points, 147-point k-mesh for the optics, 159 bands, k·p interpolation between the k-points): 79 s on 4 vCPUs (AMD EPYC)."]}}